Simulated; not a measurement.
{"title": "HF replacing H on (*Ge)₂(*SiH)GeH, on Si₀.₅Ge₀.₅(100)-(2×1), with one H on each dimer atom", "sort": "exchange of an end group", "process": "chemical etching, by neutral molecules or atoms in a vacuum, with no ions, light or solvent", "equation": "(*Ge)₂(*SiH)GeH + HF(g) → (*Ge)₂(*SiH)GeF + H₂(g)", "notation": "A star marks an atom that is bound to the rest of the solid, a dot a dangling bond, and (g) one molecule or atom in the gas.", "surface": "Si₀.₅Ge₀.₅(100)-(2×1), with one H on each dimer atom.", "molecules": ["HF, hydrogen fluoride"], "series": [{"series": "A molecule breaks one of a surface atom's bonds (the proton's relay: none; the surface: Si₀.₅Ge₀.₅(100)-(2×1), with one H on each dimer atom; the site: 1; the bond: to H; the atom's end groups: H; the atom's bonds to the solid: 3)", "what_changes": "the etchant", "here": "HF"}, {"series": "A molecule breaks one of a surface atom's bonds (the etchant: HF; the surface: Si₀.₅Ge₀.₅(100)-(2×1), with one H on each dimer atom; the site: 1; the bond: to H; the atom's end groups: H; the atom's bonds to the solid: 3)", "what_changes": "the proton's relay", "here": "none"}, {"series": "A molecule breaks one of a surface atom's bonds (the etchant: HF; the proton's relay: none; the atom's end groups: H; the atom's bonds to the solid: 3; the kind of bond: an end group's)", "what_changes": "the surface and its site", "here": "Si₀.₅Ge₀.₅(100)-(2×1), with one H on each dimer atom; site 1; (*Ge)₂(*SiH)GeH; bond to H"}], "method": {"slab": "The slab was cut from the bulk crystal, with 7 atomic layers and an H-capped back. The lowest 2 layers and their H are held. For this record DFT relaxed all but the 32 held atoms of the slab's 80 (Ge₂₈Si₂₈H₂₄), in a periodic cell of 11.07 by 11.07 Å at 90° (1.22 nm²) that is 27.5 Å high.", "dft": "Plane-wave PAW DFT, with a cutoff of 570 eV (around which the plane waves fade out), a 2×2 mesh of k-points shifted from Γ by 0.5 and 0.5 of a step, Gaussian smearing of 0.01 eV and a dipole correction. Each gas is one molecule in a box, at the same cutoff. Structures were converged on r²SCAN+rVV10's own forces, to 0.03 eV/Å unless a doubt says otherwise, by our optimiser, in which a learned potential only chooses the next point. Each energy is then a single point with a search for lower electronic states, magnetic ones included. The values in HSE06-D3(BJ), rev-vdW-DF2 and RPBE are such single points on r²SCAN+rVV10's structures, and not those methods' own minima or saddles. RPBE has no dispersion term, so can put a state that dispersion binds, as it does a large adsorbed molecule, far too high.", "search": "Paths were searched with the potential PET-MAD (PET-MAD-S 1.6, learned from r²SCAN without spin), with D3(BJ) added. From 1 choice of reacting atoms it relaxed 112 poses with the bonds half made, tried to climb from 16 of them to saddles, and drove the bonds from 10 other starts, and found 25 paths, repeats included. 4 of the lowest paths were then tried in DFT. Each saddle has a negative curvature in DFT, and was followed down on both sides. A lower path, or another reaction altogether, may exist. Any barrier between the gas and the path's start wasn't searched for in DFT. Beside those counts, a second search from 34 new starts, with another learned potential, offered DFT two further paths. The lowest product was also sought by a second search, from new starts. ", "clusters": "A value “on a cluster” is the slab's in HSE06-D3(BJ), plus the named method's less HSE06-D3(BJ)'s on H17FGe5Si4, which is cut from each structure around the reacting atoms, with H on its 12 cut bonds. A gas is its own cluster. Those runs are the DFT code's, all-electron and scalar-relativistic, with the functionals in x2c-TZVPPall with added diffuse functions, and with no counterpoise correction. Whatever the cluster leaves out, such as most of a molecule's binding by dispersion, stays the hybrid's. As a test of the cut, the change from r²SCAN+rVV10 to HSE06-D3(BJ) in the barrier differs by 0.02 eV between cluster and slab, or 2% of that value.", "zero_point_terms": "They are harmonic, from the vibrations of 10 atoms at and around the reacting bonds, with all the others held.", "warnings": "The optimiser's points go through the program's interface for dynamics, which can warn of a trajectory's energy whenever the search jumps to an unrelated structure. A real change of electronic state at a given structure shows against its single point, and is then listed as a doubt."}, "known_errors": ["Where 17 saddles from the same search were set against experiments, mostly for small molecules on silicon and metals, r²SCAN+rVV10's energy from the gas was off by 0.38 eV on average (70% of their mean size), and too low in 16. Against seven measured activation energies of eliminations from silanes, halodisilanes and germanes in the gas, r²SCAN+rVV10 with zero-point terms was off by 0.18 eV on average (8%), and missed our mark on the changes between like reactions (0.28 eV off, or about 100% of their mean size). On those molecules ωB97M-V (7%) and CCSD(T) (5%) met our marks. The highest step of one atom's removal didn't predict the measured activation energies of eight whole etches of Si and SiO₂, and missed our mark. Three of those, all by halogens or their atoms, had a stage for which no path to a stable product was found, and the other five were off by 0.8 eV on average (about 80%).", "In a random 44 steps with a whole barrier, a harder search from another seed moved that by a mean 0.04 eV (3%), and lowered no highest saddle by over 0.05 eV, but in two it found only a barrier 0.3 or 0.5 eV (5 or 48%) higher. Of eight with a partial or stray path, it lowered one by 1.05 eV (75% of those barriers' mean). Of 11 with no barrier, it gave a saddle in one. ", "Energies are electronic ones, extrapolated to no smearing, with no zero-point, thermal or entropy terms and no spin–orbit coupling. They hold for this slab and coverage, and the slab's size wasn't varied for this case."], "doubts": ["The alloy is one random arrangement, with each layer half Ge and every dimer Si–Ge, whereas Ge gathers at a real face."], "reacting_bonds": {"mechanism_searched": "The reacting Ge atom gains F, and the H atom from which it parts gains H.", "site_and_mechanism": "directly", "bonds_to_form": ["Ge52–F81", "H76–H82"], "bonds_to_break": ["F81–H82", "Ge52–H76"]}, "outcome": "Two saddles were found on the path. On the way other bonds change, and later change back (in intermediate 1, Si53–F81 formed). ", "values": [{"quantity": "barrier", "definition": "The energy of saddle 1 less that of the adsorbed complex. It's the path's largest rise from a minimum to a later saddle. The path itself starts 0.06 eV above the latter, and no barrier between those two was calculated.", "eV": {"r²SCAN+rVV10": 1.26, "HSE06-D3(BJ)": 1.42, "rev-vdW-DF2": 1.08, "RPBE": 1.24, "ωB97M-V on a cluster": 1.43}, "agreement": "The slab's 3 methods with dispersion span 0.34 eV, or 27% of r²SCAN+rVV10's value.", "zero_point_term_to_add_eV": {"r²SCAN+rVV10": -0.06}}, {"quantity": "saddle's energy from the gas", "definition": "The energy of saddle 1 less that of the reactants apart. It's negative where the saddle lies below the gas's level.", "eV": {"r²SCAN+rVV10": 1.02, "HSE06-D3(BJ)": 1.22, "rev-vdW-DF2": 0.88, "RPBE": 1.28, "ωB97M-V on a cluster": 1.25}, "agreement": "The slab's 3 methods with dispersion agree on the sign, and span 0.34 eV, or 33% of r²SCAN+rVV10's value. RPBE, without dispersion, has the same sign as r²SCAN+rVV10.", "zero_point_term_to_add_eV": {"r²SCAN+rVV10": -0.02}}, {"quantity": "reverse barrier", "definition": "The energy of saddle 1 less that of the path's end. It's the largest such rise on the way back from the path's end.", "eV": {"r²SCAN+rVV10": 1.47, "HSE06-D3(BJ)": 1.52, "rev-vdW-DF2": 1.35, "RPBE": 1.55, "ωB97M-V on a cluster": 1.61}, "agreement": "The slab's 3 methods with dispersion span 0.17 eV, or 12% of r²SCAN+rVV10's value.", "zero_point_term_to_add_eV": {"r²SCAN+rVV10": 0.04}}, {"quantity": "largest rise", "definition": "Each method's own largest rise from one state to a later one, between the reactants and the products, among the states that it calculated. In r²SCAN+rVV10 it's from the adsorbed complex to saddle 1.", "eV": {"r²SCAN+rVV10": 1.26, "HSE06-D3(BJ)": 1.42, "rev-vdW-DF2": 1.08, "RPBE": 1.28, "ωB97M-V on a cluster": 1.43}, "agreement": "The slab's 3 methods with dispersion span 0.34 eV, or 27% of r²SCAN+rVV10's value.", "zero_point_term_to_add_eV": {"r²SCAN+rVV10": -0.06}}, {"quantity": "adsorption energy", "definition": "The energy of the adsorbed complex less that of the reactants apart. It's negative where the gas binds, before it reacts. Only places near the reacting sites were searched.", "eV": {"r²SCAN+rVV10": -0.24, "HSE06-D3(BJ)": -0.19, "rev-vdW-DF2": -0.19, "RPBE": 0.03, "ωB97M-V on a cluster": -0.19}, "agreement": "The slab's 3 methods with dispersion agree on the sign, and span 0.05 eV, or 21% of r²SCAN+rVV10's value.", "zero_point_term_to_add_eV": {"r²SCAN+rVV10": 0.04}}, {"quantity": "reaction energy", "definition": "The energy of the products apart less that of the reactants apart. It's negative where the step releases energy. The surface after was relaxed from this path's end, and may not be in its lowest form.", "eV": {"r²SCAN+rVV10": -0.38, "HSE06-D3(BJ)": -0.21, "rev-vdW-DF2": -0.4, "RPBE": -0.32, "ωB97M-V on a cluster": -0.29}, "agreement": "The slab's 3 methods with dispersion agree on the sign, and span 0.19 eV, or 50% of r²SCAN+rVV10's value. RPBE, without dispersion, has the same sign as r²SCAN+rVV10.", "zero_point_term_to_add_eV": {"r²SCAN+rVV10": -0.12}}, {"quantity": "reaction energy before anything leaves", "definition": "The energy of the path's end less that of the reactants apart.", "eV": {"r²SCAN+rVV10": -0.45, "HSE06-D3(BJ)": -0.3, "rev-vdW-DF2": -0.46, "RPBE": -0.28, "ωB97M-V on a cluster": -0.37}, "agreement": "The slab's 3 methods with dispersion agree on the sign, and span 0.16 eV, or 36% of r²SCAN+rVV10's value. RPBE, without dispersion, has the same sign as r²SCAN+rVV10.", "zero_point_term_to_add_eV": {"r²SCAN+rVV10": -0.05}}, {"quantity": "desorption energy of what leaves", "definition": "The energy of the products apart less that of the path's end. It includes the surface's relaxation afterwards, and no barrier to it was searched for.", "eV": {"r²SCAN+rVV10": 0.06, "HSE06-D3(BJ)": 0.08, "rev-vdW-DF2": 0.06, "RPBE": -0.04, "ωB97M-V on a cluster": 0.08}, "agreement": "The slab's 3 methods with dispersion agree on the sign, and span 0.02 eV. RPBE, without dispersion, has the opposite sign to r²SCAN+rVV10.", "zero_point_term_to_add_eV": {"r²SCAN+rVV10": -0.07}}], "rate_constants": {"about": "log₁₀ of rates in s⁻¹ over one saddle at one site, by harmonic transition-state theory. Each takes its method's energies, and r²SCAN+rVV10's quantum vibrations of the atoms that the zero-point terms cover, with those under 50 cm⁻¹ raised to that. The spread is that of the methods with dispersion. It isn't the whole error, since tunnelling, other paths, anharmonic motion and the other atoms' entropy are left out. None is given where a barrier is too low for the theory, or from a molecule that the method binds by under 3kT. They haven't been checked against measurements, and aren't rates of growth or etching.", "tables": [{"of": "From the gas over saddle 1. It's for a free site and an ideal gas at 1 Torr, and holds while adsorbed molecules mostly desorb again. None is given where they would mostly fill the site.", "rates": [{"celsius": 25, "log10_per_second": {"r²SCAN+rVV10": -13.8, "HSE06-D3(BJ)": -17.3, "rev-vdW-DF2": -11.6, "RPBE": -18.2, "ωB97M-V on a cluster": -17.7}, "spread_in_decades": 6.1}, {"celsius": 250, "log10_per_second": {"r²SCAN+rVV10": -6.7, "HSE06-D3(BJ)": -8.7, "rev-vdW-DF2": -5.4, "RPBE": -9.1, "ωB97M-V on a cluster": -8.9}, "spread_in_decades": 3.5}, {"celsius": 600, "log10_per_second": {"r²SCAN+rVV10": -2.8, "HSE06-D3(BJ)": -4.0, "rev-vdW-DF2": -2.0, "RPBE": -4.3, "ωB97M-V on a cluster": -4.1}, "spread_in_decades": 2.1}]}, {"of": "From the adsorbed complex over saddle 1. The molecule can desorb instead, so this doesn't rank gases by how readily they react.", "rates": [{"celsius": 25, "log10_per_second": {"r²SCAN+rVV10": -8.4, "HSE06-D3(BJ)": -11.1, "rev-vdW-DF2": -5.4, "RPBE": null, "ωB97M-V on a cluster": -11.3}, "spread_in_decades": 5.9}, {"celsius": 250, "log10_per_second": {"r²SCAN+rVV10": 0.2, "HSE06-D3(BJ)": -1.4, "rev-vdW-DF2": 1.9, "RPBE": null, "ωB97M-V on a cluster": -1.5}, "spread_in_decades": 3.4}]}]}, "notes": ["A separate search over sites and conformers found no product of this equation alone that lies more than 0.05 eV below this path's."], "states": {"about": "All of these are r²SCAN+rVV10's, unless a key names another method. An atom's number is its place in the cell, and a bonded neighbour is any atom within about 1.3 times the sum of the covalent radii, which at a saddle can be a mere contact. Energies count from the surface before the step, with any arriving gas far away. An imaginary wavenumber is from DFT's curvature along a direction that the optimiser's model gave, so its size is a lower limit. Stiff vibrations are the harmonic ones above 1300 cm⁻¹, of the atoms around the reacting bonds alone. Bader's charges are left out where their basins were doubtful, and on a slab with covalent bonds between like atoms, where their signs can mislead. Löwdin's are on another scale, and are too positive by the electrons that their orbitals miss, as their mean shows. A slab's gap and edges are those of the whole thin slab at its k-points, surface states and underside included, so they aren't the material's own. Those points omit Γ, so they can overstate even the slab's gap, and serve only to compare states. Where a molecule has no bound empty level, its LUMO is a state of its box. The dipole is the whole cell's, and is positive where its positive end is on top.", "in_order": [{"state": "the surface before the step", "is": "a minimum", "lengths_Å": {"Ge52–H76": 1.54}, "stiff_vibrations_per_cm": [2055, 2159, 2162], "bonded_neighbours_Å": {"Ge52": "H76 1.54, Ge44 2.44, Ge45 2.45, Si49 2.45", "H76": "Ge52 1.54"}, "loewdin_charges_e": {"Ge52": 0.08, "H76": -0.02, "mean of all atoms": 0.03}, "gap_eV": {"r²SCAN+rVV10": 1.68, "HSE06-D3(BJ)": 2.07}, "band_edges_from_the_vacuum_eV": {"r²SCAN+rVV10": {"highest_filled": -5.06, "lowest_empty": -3.38}, "HSE06-D3(BJ)": {"highest_filled": -5.27, "lowest_empty": -3.2}}, "dipole_e_Å": 0.01}, {"state": "the arriving gas", "is": "a molecule of HF", "lengths_Å": {"F81–H82": 0.92}, "stiff_vibrations_per_cm": [4095], "bonded_neighbours_Å": {"F81": "H82 0.92", "H82": "F81 0.92"}, "loewdin_charges_e": {"F81": -0.46, "H82": 0.53, "mean of all atoms": 0.04}, "homo_lumo_gap_eV": {"r²SCAN+rVV10": 9.73, "HSE06-D3(BJ)": 10.74}}, {"state": "the adsorbed complex", "is": "a minimum off the path, the lowest that was found with the gas whole, which may lie at another site", "energy_eV": -0.24, "lengths_Å": {"F81–H82": 0.93, "H82–H76": 1.79, "H82–Ge52": 2.71}, "stiff_vibrations_per_cm": [1942, 2162, 2170, 3814], "bonded_neighbours_Å": {"Ge52": "H76 1.56, Ge44 2.44, Ge45 2.45, Si49 2.45", "H76": "Ge52 1.56", "F81": "H82 0.93", "H82": "F81 0.93"}, "loewdin_charges_e": {"Ge52": 0.06, "H76": -0.06, "F81": -0.45, "H82": 0.49, "mean of all atoms": 0.03}, "gap_eV": {"r²SCAN+rVV10": 1.68, "HSE06-D3(BJ)": 2.07}, "dipole_e_Å": -0.02}, {"state": "the path's start", "is": "a minimum", "energy_eV": -0.18, "lengths_Å": {"Ge52–F81": 3.4, "H76–H82": 1.77, "F81–H82": 0.93, "Ge52–H76": 1.56}}, {"state": "saddle 1", "is": "a saddle", "energy_eV": 1.02, "lengths_Å": {"Ge52–F81": 2.98, "H76–H82": 0.89, "F81–H82": 1.36, "Ge52–H76": 1.8}, "angles_deg": {"H82–F81–Ge52": 38, "H76–Ge52–F81": 49, "F81–H82–H76": 178, "Ge52–H76–H82": 95}, "imaginary_wavenumber_per_cm": 605, "stiff_vibrations_per_cm": [1360, 2163, 2169, 2327], "bonded_neighbours_Å": {"Ge52": "H76 1.80, Ge44 2.42, Ge45 2.44, Si49 2.45", "H76": "H82 0.89, Ge52 1.80", "F81": "Si53 1.89", "H82": "H76 0.89"}, "loewdin_charges_e": {"Ge52": 0.19, "H76": 0.0, "F81": -0.5, "H82": 0.27, "mean of all atoms": 0.03}, "gap_eV": {"r²SCAN+rVV10": 1.49, "HSE06-D3(BJ)": 1.87}, "dipole_e_Å": -0.01, "other_bonds_since_the_reactants": "Si53–F81 formed"}, {"state": "intermediate 1", "is": "a minimum", "energy_eV": 0.71, "lengths_Å": {"Ge52–F81": 2.94, "H76–H82": 0.75, "F81–H82": 2.5, "Ge52–H76": 2.9}, "other_bonds_since_the_reactants": "Si53–F81 formed"}, {"state": "saddle 2", "is": "a saddle", "energy_eV": 0.9, "lengths_Å": {"Ge52–F81": 2.2, "H76–H82": 0.74, "F81–H82": 2.74, "Ge52–H76": 3.35}, "angles_deg": {"H82–F81–Ge52": 79, "H76–Ge52–F81": 71, "F81–H82–H76": 141, "Ge52–H76–H82": 69}, "imaginary_wavenumber_per_cm": 216, "stiff_vibrations_per_cm": [2176, 2192, 4388], "bonded_neighbours_Å": {"Ge52": "F81 2.20, Ge45 2.41, Ge44 2.48, Si49 2.43", "H76": "H82 0.74", "F81": "Si53 1.97, Ge52 2.20", "H82": "H76 0.74"}, "loewdin_charges_e": {"Ge52": 0.35, "H76": 0.03, "F81": -0.51, "H82": 0.04, "mean of all atoms": 0.03}, "gap_eV": {"r²SCAN+rVV10": 1.18, "HSE06-D3(BJ)": 1.58}, "dipole_e_Å": -0.09, "other_bonds_since_the_reactants": "Si53–F81 formed"}, {"state": "the path's end", "is": "a minimum", "energy_eV": -0.45, "lengths_Å": {"Ge52–F81": 1.76, "H76–H82": 0.74, "F81–H82": 2.48, "Ge52–H76": 3.77}, "stiff_vibrations_per_cm": [2174, 2176, 4382], "bonded_neighbours_Å": {"Ge52": "F81 1.76, Ge44 2.44, Ge45 2.45, Si49 2.46", "H76": "H82 0.74", "F81": "Ge52 1.76", "H82": "H76 0.74"}, "loewdin_charges_e": {"Ge52": 0.57, "H76": 0.02, "F81": -0.49, "H82": 0.05, "mean of all atoms": 0.03}, "gap_eV": {"r²SCAN+rVV10": 1.64, "HSE06-D3(BJ)": 2.04}, "dipole_e_Å": -0.2}, {"state": "the surface after the step", "is": "a minimum", "lengths_Å": {"Ge52–F81": 1.76}, "stiff_vibrations_per_cm": [2170, 2174], "bonded_neighbours_Å": {"Ge52": "F81 1.76, Ge44 2.44, Ge45 2.45, Si49 2.46", "F81": "Ge52 1.76"}, "loewdin_charges_e": {"Ge52": 0.58, "F81": -0.49, "mean of all atoms": 0.03}, "gap_eV": {"r²SCAN+rVV10": 1.64, "HSE06-D3(BJ)": 2.04}, "band_edges_from_the_vacuum_eV": {"r²SCAN+rVV10": {"highest_filled": -5.37, "lowest_empty": -3.73}, "HSE06-D3(BJ)": {"highest_filled": -5.6, "lowest_empty": -3.56}}, "dipole_e_Å": -0.21}, {"state": "the leaving gas", "is": "a molecule of H₂", "lengths_Å": {"H76–H82": 0.74}, "stiff_vibrations_per_cm": [4433], "bonded_neighbours_Å": {"H76": "H82 0.74", "H82": "H76 0.74"}, "loewdin_charges_e": {"H76": 0.04, "H82": 0.04, "mean of all atoms": 0.04}, "homo_lumo_gap_eV": {"r²SCAN+rVV10": 10.91, "HSE06-D3(BJ)": 11.49}}]}, "structures": {"about": "Positions in Å of the reacting groups and the atoms that hold them, with the vacuum along +z. The minima and saddles are r²SCAN+rVV10's. The slab is periodic in its plane, so two bonded atoms may be printed a cell apart.", "the path's start": "Ge44 6.82 1.42 13.92; Ge45 9.64 4.25 13.86; Si49 6.05 5.08 15.11; Ge52 7.76 3.33 15.12; Si53 10.53 6.06 15.15; H76 8.16 2.98 16.58; F81 8.38 5.38 17.75; H82 8.28 4.50 17.49", "saddle 1": "Ge44 6.76 1.31 13.91; Ge45 9.70 4.27 13.83; Si49 6.02 5.11 15.06; Ge52 7.69 3.34 14.86; Si53 10.33 5.94 15.47; H76 8.21 3.18 16.57; F81 9.05 5.27 16.68; H82 8.55 4.00 16.63", "saddle 2": "Ge44 6.83 1.35 14.04; Ge45 9.70 4.25 13.66; Si49 5.97 5.16 15.04; Ge52 7.73 3.51 14.84; Si53 10.22 5.82 15.39; H76 7.02 2.49 17.95; F81 8.78 4.80 16.27; H82 7.42 3.12 17.96", "the path's end": "Ge44 6.82 1.41 13.94; Ge45 9.66 4.25 13.84; Si49 6.04 5.11 15.12; Ge52 7.76 3.34 15.09; Si53 10.52 6.06 15.14; H76 5.28 2.75 17.87; F81 8.24 2.97 16.74; H82 6.02 2.74 17.83"}, "run_times": ["search for the step's paths with the learned potential PET-MAD and D3(BJ) (82 atoms): 1,071 s on 16 vCPUs (AMD EPYC).", "starts for a second search with the learned potential PET-MAD and D3(BJ) (82 atoms): 281 s on 8 vCPUs (AMD EPYC).", "searches for saddles and their ends with a learned potential, and not DFT (82 atoms): 27 s on one shared H100.", "single points on a second search's paths with the learned potential PET-MAD and D3(BJ) (82 atoms): 40 s on 4 vCPUs (AMD EPYC).", "r²SCAN+rVV10 relaxation, with the learned potential PET-MAD choosing the steps, 10 runs (80 to 82 atoms): 44 to 167 s each on 16 vCPUs (AMD EPYC, AMD EPYC 9755, Intel Xeon).", "r²SCAN+rVV10 single point, with a search for lower electronic states, 18 runs (80 to 82 atoms): 79 to 282 s each on 16 vCPUs (AMD EPYC, AMD EPYC 9755, Intel Xeon).", "r²SCAN+rVV10 relaxation of a molecule in the DFT code, with the learned potential PET-MAD choosing the steps, 3 runs (2 atoms): 11 to 25 s each on 8 vCPUs (AMD EPYC, Intel Xeon).", "r²SCAN+rVV10 single point of a molecule in the DFT code, with a search for lower electronic states, 3 runs (2 atoms): 17 to 28 s each on 8 vCPUs (AMD EPYC, Intel Xeon).", "r²SCAN+rVV10 search for saddles and their ends in the DFT code, with the learned potential PET-MAD choosing the steps (82 atoms): 1,789 s on 16 vCPUs (AMD EPYC).", "search for the lowest product with the learned potential PET-MAD and D3(BJ) (82 atoms): 52 s on 16 vCPUs (Intel Xeon).", "first guesses at the step's saddles with the learned potential PET-MAD and D3(BJ) (82 atoms): 152 s on 16 vCPUs (Intel Xeon).", "relaxations with a learned potential, and not DFT (80 atoms): 21 s on one shared H100.", "checks of the proposed structures with the learned potential PET-MAD and D3(BJ) (82 atoms): 19 s on 8 vCPUs (AMD EPYC).", "rev-vdW-DF2 single point of a molecule in the DFT code, with a search for lower electronic states, 3 runs (2 atoms): 9 to 15 s each on 8 vCPUs (AMD EPYC).", "RPBE single point of a molecule in the DFT code, with a search for lower electronic states, 3 runs (2 atoms): 6 to 10 s each on 8 vCPUs (AMD EPYC).", "HSE06-D3(BJ) single point of a molecule in the DFT code, with a search for lower electronic states, 3 runs (2 atoms): 10 to 16 s each on 8 vCPUs (AMD EPYC).", "ωB97M-V single point of a molecule in the DFT code, with a search for lower electronic states, 2 runs (2 atoms): 30 to 45 s each on 8 vCPUs (AMD EPYC).", "rev-vdW-DF2 single point, with a search for lower electronic states (80 atoms): 51 s on 16 vCPUs (AMD EPYC).", "RPBE single point, with a search for lower electronic states (80 atoms): 43 s on 16 vCPUs (AMD EPYC).", "HSE06-D3(BJ) single point, with a search for lower electronic states (80 atoms): 24 s on one H200.", "ωB97M-V single point, with a search for lower electronic states (80 atoms): 52 s on one H200.", "rev-vdW-DF2 single points on 4 structures in the DFT code, with a search for lower electronic states (82 atoms): 381 s on 16 vCPUs (AMD EPYC).", "RPBE single points on 4 structures in the DFT code, with a search for lower electronic states (82 atoms): 318 s on 16 vCPUs (AMD EPYC).", "HSE06-D3(BJ) single points on 4 structures in the DFT code, with a search for lower electronic states (82 atoms): 66 s on one H200.", "ωB97M-V single points on 4 structures in the DFT code, with a search for lower electronic states (82 atoms): 214 s on one H200.", "r²SCAN+rVV10 force constants by finite differences in the DFT code, 11 runs (80 to 82 atoms): 300 to 1,030 s each on 16 vCPUs (AMD EPYC).", "r²SCAN+rVV10 force constants by finite differences in the DFT code, 3 runs (2 atoms): 25 to 89 s each on 8 vCPUs (AMD EPYC, Intel Xeon).", "r²SCAN+rVV10 search for a saddle and its ends in the DFT code, with the learned potential PET-MAD choosing the steps, 2 runs (82 atoms): 720 to 824 s each on 16 vCPUs (AMD EPYC 9755).", "rev-vdW-DF2 single points on 5 structures in the DFT code, with a search for lower electronic states (82 atoms): 404 s on 16 vCPUs (AMD EPYC).", "RPBE single points on 5 structures in the DFT code, with a search for lower electronic states (82 atoms): 223 s on 16 vCPUs (AMD EPYC).", "HSE06-D3(BJ) single points on 5 structures in the DFT code, with a search for lower electronic states (82 atoms): 141 s on one H100.", "single points of a molecule or a capped cluster in HSE06-D3(BJ), ωB97M-V, r²SCAN+rVV10, in a triple-zeta basis, in the DFT code, 8 runs (2 to 27 atoms): 3 to 94 s each on 8 vCPUs (AMD EPYC, Intel Xeon)."]}